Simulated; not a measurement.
{"material": "amorphous Al₆₁Mg₁₇Ge₁₄Si₈ oxide", "nominal_atomic_percent": {"Al": 24.16, "Ge": 5.54, "Mg": 6.73, "O": 60.4, "Si": 3.17}, "how_its_cells_were_made": "The learned potential PET-MAD-S 1.6 cooled 6 melts of about 99 atoms (starting temperature 3000 to 3400 K) at 65 to 74 K/ps, with its pressure corrected to DFT's, to 45% of their starting temperature, and then to 300 K in a few ps. VASP, in r²SCAN+rVV10 without spin, then relaxed each glass's atoms and volume at 0 K. Springs kept the hot anions from pairing. So fast a quench leaves more disorder than a real glass has, and the composition may really crystallise or unmix.", "cells": 6, "density": {"method": "The volume that VASP's r²SCAN+rVV10 gave after the learned potential's quench.", "known_error": "It was 4% from the measured density (root mean square) in 45 oxide glasses and dense films.", "g_per_cm3": 3.33}, "thermal_conductivity": {"method": "Calculated by the harmonic theory of Allen and Feldman, in r²SCAN+rVV10 without spin, by our plane-wave PAW DFT code. That relaxed each cell's atoms again at its volume, to 0.003 eV/Å, and found its force constants by perturbation theory, at 500 eV and Γ. They were interpolated to 4×4×4 wavevectors, with the long-ranged forces of the Born charges. A mode's diffusivity sums its couplings to the others by the heat flux, and we gave that sum's delta function a Gaussian's standard deviation of 1.4 to 1.5 meV, which is four spacings of the lower half of the modes. The modes have Bose–Einstein statistics, and the structure is frozen at every temperature. Anharmonicity, the long free paths of sound waves, any electrons' heat and a film's interfaces are left out.", "known_error": "It usually reads low, and it failed its check on films. For about 55 bulk oxide glasses at room temperature, it gave a median 0.8 of the measured value, and 0.65 to 1.1 for eight in ten. About a quarter of those were measured as diffusivities, which we multiplied by our own heat capacities. For 19 oxide and nitride films the median was 0.8 too, but that range was 0.5 to 1.6, and it predicted the changes between one laboratory's films no better than assuming none. In–Zn and In–Ga–Zn oxides read 0.45 to 0.75, and no oxide of Hf or Zr could be checked. Other temperatures are nearly unchecked, and the cold values can be much lower still, as Si₃N₄'s was at 100 K.", "numerical_tests": "In tests on three to fourteen oxide cells each, other k-points, a higher cutoff or HSE06 moved the value at 300 K by under 2%. Twice the atoms moved Al₂O₃'s by 2%, and SiO₂'s by −1 ± 8%. VASP's force constants, with our own sum, agreed within 3% in two cells.", "at_300_k_w_per_m_k": 1.25, "its_standard_error_over_the_cells": 0.02, "by_cell_at_300_k_w_per_m_k": {"1": 1.34, "2": 1.23, "3": 1.24, "4": 1.19, "5": 1.26, "6": 1.25}, "thermal_diffusivity_at_300_k_mm2_per_s": 0.52, "by_temperature_w_per_m_k": {"100 K": 0.524, "150 K": 0.798, "200 K": 1.0, "250 K": 1.15, "300 K": 1.25, "400 K": 1.39, "500 K": 1.47, "600 K": 1.51}}, "minimum_thermal_conductivity": {"method": "Cahill and Pohl's formula, for comparison, with the speeds of sound from Voigt's averages of VASP's r²SCAN+rVV10 elastic constants. For those a learned potential proposed how the ions follow a strain.", "known_error": "For about 75 oxides and nitrides, the value at 300 K was a median 1.0 times the measured one, and 0.7 to 1.6 for eight in ten. Such cells' Young's moduli average about a fifth under the measured ones, so the speeds are probably a tenth low.", "longitudinal_and_transverse_speeds_km_per_s": [7.13, 3.87], "at_300_k_w_per_m_k": 1.3, "at_high_temperature_w_per_m_k": 1.6}, "thermodynamics": {"method": "Our harmonic sums over the same r²SCAN+rVV10 modes of our DFT code, at constant volume.", "known_error": "They weren't checked against measurements. They leave out anharmonicity, expansion, the glass transition and the configurational entropy.", "heat_capacity_j_per_g_k": {"100 K": 0.23, "150 K": 0.389, "200 K": 0.525, "250 K": 0.636, "300 K": 0.723, "400 K": 0.844, "500 K": 0.918, "600 K": 0.966}, "vibrational_entropy_at_300_k_j_per_k_and_mole_of_atoms": 14.4, "zero_point_energy_mev_per_atom": 88.1}, "vibrations": {"method": "Our sums over the same harmonic r²SCAN+rVV10 modes and Allen–Feldman diffusivities of our DFT code, with the cells pooled. A participation ratio is 1 where all atoms share a mode's energy equally.", "known_error": "They weren't checked against measurements. In four cells of various glasses, VASP's wavenumbers agreed within about 5 cm⁻¹ (root mean square). So small a cell describes the lowest band poorly, and overstates a localised mode's participation ratio.", "columns": ["per cent of the modes", "their mean diffusivity in mm²/s", "per cent of the conductivity at 300 K", "their mean participation ratio at Γ", "per cent of the infrared intensity at Γ, by the Born charges of every cell"], "by_wavenumber_per_cm": {"0 to 100": [3.4, 1.102, 10.7, 0.33, 0.6], "100 to 200": [12.5, 0.662, 23.1, 0.42, 2.2], "200 to 300": [15.3, 0.601, 23.9, 0.47, 5.3], "300 to 400": [14.6, 0.535, 18.1, 0.48, 10.5], "400 to 500": [11.9, 0.437, 10.5, 0.45, 11.4], "500 to 600": [10.6, 0.336, 6.0, 0.39, 11.9], "600 to 700": [9.9, 0.273, 3.8, 0.31, 17.4], "700 to 800": [7.7, 0.234, 2.0, 0.22, 16.7], "800 to 900": [7.0, 0.213, 1.3, 0.16, 12.0], "900 to 1000": [5.1, 0.198, 0.7, 0.11, 7.7], "1000 to 1100": [1.7, 0.108, 0.1, 0.05, 3.6], "1100 to 1200": [0.2, 0.048, 0.0, 0.02, 0.7], "1200 to 1300": [0.1, 0.023, 0.0, 0.02, 0.2]}}, "dielectric_response": {"method": "Perturbation theory in r²SCAN+rVV10 by our DFT code, on a shifted 2×2×2 mesh, with the ions' part from the harmonic modes at Γ. One soft mode can dominate that part in a cell, so these are medians over every cell.", "known_error": "These weren't themselves checked against measurements. In 356 oxide cells both constants were a median 2% above those of a method in VASP, whose static constant erred by about 25% against measured oxides. That one was 1.6 to 1.8 times too high for five of nine films with much La or Zr, and only 0.4 to 0.6 of the four highest measured constants, those of Nb₂O₅, SrTa₂O₆, LaLuO₃ and a bismuth borate.", "electronic_dielectric_constant": 2.8, "static_dielectric_constant": 8.25, "mean_born_charges_e": {"Al": 2.75, "Ge": 3.23, "Mg": 2.07, "O": -1.8, "Si": 3.22}}, "run_times": ["r²SCAN+rVV10 relaxation, perturbation theory with a field and Allen–Feldman sums in our DFT code, 6 runs (98 to 101 atoms): 372 to 437 s each on 16 vCPUs (AMD EPYC)."]}